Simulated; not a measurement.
{"property": "binding energies and charge levels of a defect pair", "host": "rock-salt MgO", "formula": "MgO", "space_group": "Fm-3m", "defect": "Ga on a site of Mg next to Ga on a site of Mg", "symbol": "Ga_Mg–Ga_Mg", "method": "The defects' values and the gaps are calculated by DFT, and not measured. The main ones are the hybrid HSE06's, with PBE0's and r²SCAN's beside them where those were obtained. The program is the DFT code, a plane-wave PAW code, at 420 eV, with one mean-value k-point in each supercell. In every functional the cell is held at r²SCAN's lattice, and the host's sites and the distances between them are r²SCAN's. At each charge r²SCAN relaxed many starts in the small cell (sites, bonds made or broken, spins and random moves), and the best of those in the main cell. HSE06 then relaxed the best few at the charges that might be stable, with further starts where a carrier might settle on one atom. PBE0, whose gap is wider, relaxed HSE06's lowest states again. Charged cells have Kumagai and Oba's correction (Phys. Rev. B 89, 195205), by our own code, with the static permittivity. Band edges are the perfect crystal's in the same functional, a hybrid's from a coarse mesh plus r²SCAN's change to a fine one, and they aren't shifted to the measured gap. As a check of the size, r²SCAN's lowest structures were relaxed again in the large cell. There is no spin–orbit coupling, dispersion term or vibrational energy. Each run's spin is collinear and fixed. Open shells with no net spin were tried only on dangling bonds in a covalent crystal, or where some moments had turned over by themselves. Holes on separate anions were mostly tried only with parallel spins, so their net spin is undecided.", "known_error": "Against 60 measured levels of pairs, most of them in Si and none a deep one in an oxide, this method's HSE06 missed by 0.09 eV on average and by at most 0.42, so close levels or spins may be in the wrong order, and 14 of the 60 came out metastable or at or beyond a band's edge. Against 18 measured binding energies HSE06 missed by 0.21 eV on average and by at most 0.74, nearly always binding too strongly. Other functionals' values weren't checked against measurements. Levels in wide-gap oxides and nitrides are probably less sure, since they move with the share of exact exchange. The large cell moved about 95% of r²SCAN's levels and bindings by 0.09 eV or less, though it tends to move a layered host's further. Searching 61 defects again, with three times the random moves, found a lower state in HSE06 for 5 of them, by 0.2 to 0.5 eV, and at 7 of 183 stable charges.", "definitions": "The two parts are nearest neighbours of their kinds of site, and an interstitial lies beside its partner or on an atom beside it. A binding energy is the separate parts' energy less the pair's, so it's positive where they attract. At a fixed charge the parts share it in the cheapest way that their counted states allow, which may leave a hole (h⁺) or an electron (e⁻) to the crystal. At a given Fermi level each has its own stable charge, and electrons come and go at that level. A neutral defect is the lowest of its neutral state and its charged ones with their carriers given to the crystal, at the band's edge or self-trapped. Each charge has the lowest sites, shape and spin that were found for it, so a level may join states on unlike sites. Levels are thermodynamic. Stable charges, structures and unlabelled values are HSE06's. A level at or just beyond an edge is of a localised state, and may lie inside the real gap, above all where HSE06's is too narrow. Another functional's values are for the same charges, from its own valence band, and may lie outside its own gap. They're left out where no such state was obtained in it, or its lowest isn't counted. A state isn't counted if a carrier has over 30% of its weight spread on the far half of the atoms, so shallow, hydrogen-like levels are missing, and such a donor or acceptor shows as charged across the gap. Nor is one in which the host breaks down at an extreme charge, by joining its anions with more holes than the parts bring or by further atoms leaving their sites, though most that have a milder charge's shape do count, as do most pairs with v_O at +2. Such states weren't searched in full. A state's energy is its cell's less the perfect cell's, with its electrons exchanged at the valence band's top and no reservoir for its atoms. Its nearest atoms are in Å from its middle. An atom's moment is the spin in its share of the cell, which can be a neighbour's dangling bond's. A small v is a vacancy.", "notes_with_values_in_HSE06_unless_they_name_another_method": [], "band_gap_eV": {"HSE06": 6.54, "PBE0": 7.28, "r2SCAN": 5.68}, "binding_energies": {"at_fixed_charge": [{"reaction": "Ga_Mg(+1) + Ga_Mg(+1) → Ga_Mg–Ga_Mg(+2)", "binding_eV": {"HSE06": -0.43, "PBE0": -0.43, "r2SCAN": -0.43, "r2SCAN_in_the_large_cell": -0.41}}, {"reaction": "Ga_Mg(-1) + Ga_Mg(+1) → Ga_Mg–Ga_Mg(0)", "binding_eV": {"HSE06": 0.42, "PBE0": 0.42, "r2SCAN": 0.43, "r2SCAN_in_the_large_cell": 0.41}}, {"reaction": "Ga_Mg(-1) + Ga_Mg(-1) → Ga_Mg–Ga_Mg(-2)", "binding_eV": {"HSE06": -0.12, "PBE0": -0.12, "r2SCAN": -0.12, "r2SCAN_in_the_large_cell": -0.07}}], "by_fermi_level_in_HSE06": [{"fermi_level": "the valence band's top", "reaction": "Ga_Mg(+1) + Ga_Mg(+1) → Ga_Mg–Ga_Mg(+2)", "binding_eV": {"HSE06": -0.43}}, {"fermi_level": "mid-gap", "reaction": "Ga_Mg(+1) + Ga_Mg(+1) → Ga_Mg–Ga_Mg(+2)", "binding_eV": {"HSE06": -0.43}}, {"fermi_level": "the conduction band's bottom", "reaction": "Ga_Mg(-1) + Ga_Mg(-1) → Ga_Mg–Ga_Mg(-2)", "binding_eV": {"HSE06": -0.12}}], "between_neutral_defects_in_HSE06": {"binding_eV": {"HSE06": 0.88}, "with_their_carriers_in_the_crystal": []}, "further_apart_in_r2SCAN": {"charge": 2, "about": "Some pairings beyond nearest neighbours, on the nearest pair's kinds of site, each relaxed once at its spin, with no search. A negative energy means that it's bound more strongly.", "pairings": [{"sites_apart_Å": 4.21, "energy_above_the_nearest_pair_eV": {"r2SCAN": -0.02}}]}}, "stable_charges_in_HSE06": [2, 0, -2], "charge_transition_levels": [{"transition": "(+2/0)", "above_valence_band_eV": {"HSE06": 5.26, "PBE0": 5.64, "r2SCAN": 4.47, "r2SCAN_in_the_large_cell": 4.49}, "below_conduction_band_in_HSE06_eV": 1.28}, {"transition": "(0/-2)", "above_valence_band_eV": {"HSE06": 5.95, "PBE0": 6.34, "r2SCAN": 5.18, "r2SCAN_in_the_large_cell": 5.14}, "below_conduction_band_in_HSE06_eV": 0.59}], "levels_of_metastable_charges_between": [{"transition": "(+2/+1)", "above_valence_band_eV": {"HSE06": 5.49, "r2SCAN": 4.67}, "below_conduction_band_in_HSE06_eV": 1.05}, {"transition": "(+1/0)", "above_valence_band_eV": {"HSE06": 5.02, "r2SCAN": 4.28}, "below_conduction_band_in_HSE06_eV": 1.52}, {"transition": "(0/-1)", "above_valence_band_eV": {"HSE06": 6.13, "r2SCAN": 5.31}, "below_conduction_band_in_HSE06_eV": 0.41}, {"transition": "(-1/-2)", "above_valence_band_eV": {"HSE06": 5.77, "r2SCAN": 5.06}, "below_conduction_band_in_HSE06_eV": 0.77}], "parts_alone": {"Ga_Mg": {"stable_charges_in_HSE06": [1, -1], "charge_transition_levels": [{"transition": "(+1/-1)", "above_valence_band_eV": {"HSE06": 5.68, "PBE0": 6.07, "r2SCAN": 4.91, "r2SCAN_in_the_large_cell": 4.9}, "below_conduction_band_in_HSE06_eV": 0.86}], "levels_of_metastable_charges_between": [{"transition": "(+1/0)", "above_valence_band_eV": {"HSE06": 5.91, "PBE0": 6.3, "r2SCAN": 5.1, "r2SCAN_in_the_large_cell": 5.1}, "below_conduction_band_in_HSE06_eV": 0.63}, {"transition": "(0/-1)", "above_valence_band_eV": {"HSE06": 5.45, "PBE0": 5.83, "r2SCAN": 4.72, "r2SCAN_in_the_large_cell": 4.69}, "below_conduction_band_in_HSE06_eV": 1.09}]}}, "states": [{"method": "HSE06", "charge": 2, "stable_for_fermi_levels_eV": [0.0, 5.26], "net_spin_μB": 0, "structure": "One Ga lies on a 6-fold site of Mg, with 6 O at 2.00 to 2.05 Å. One Ga lies on a 6-fold site of Mg, with 6 O at 2.00 to 2.05 Å. Those two atoms are 3.03 Å apart.", "energy_eV": {"HSE06": -3720.103}, "of_which_Kumagai_Oba_correction_eV": 0.853, "nearest_atoms": ["Ga -1.07 0.00 1.07", "Ga 1.07 0.00 -1.07", "O 1.04 0.00 -3.07", "O -1.04 0.00 3.07", "O -3.07 0.00 1.04", "O 3.07 0.00 -1.04", "O -1.04 -2.01 1.05", "O 1.05 -2.01 -1.05", "O 1.05 2.01 -1.05", "O -1.05 2.01 1.05", "O -0.98 0.00 -0.98", "O 0.98 0.00 0.98"]}, {"method": "HSE06", "charge": 1, "stable_for_fermi_levels_eV": null, "net_spin_μB": 1, "structure": "One Ga lies on a 6-fold site of Mg, with 6 O at 2.08 to 2.29 Å. One Ga lies on a 6-fold site of Mg, with 6 O at 2.02 to 2.04 Å. Those two atoms are 3.07 Å apart. Its largest moments, in μB, are 0.39 on Ga.", "energy_eV": {"HSE06": -3714.61}, "of_which_Kumagai_Oba_correction_eV": 0.26}, {"method": "HSE06", "charge": 0, "stable_for_fermi_levels_eV": [5.26, 5.95], "net_spin_μB": 0, "structure": "One Ga lies on a 6-fold site of Mg, with 6 O at 2.23 to 2.39 Å. One Ga lies on a 6-fold site of Mg, with 6 O at 1.99 to 2.08 Å. Those two atoms are 3.04 Å apart.", "energy_eV": {"HSE06": -3709.587}, "of_which_Kumagai_Oba_correction_eV": 0, "nearest_atoms": ["Ga 1.07 0.00 -1.07", "Ga -1.07 0.00 1.07", "O -1.31 0.00 -0.90", "O 0.91 0.00 1.31", "O -1.09 -2.03 1.09", "O -1.09 2.04 1.09", "O -3.15 0.00 1.12", "O -1.12 0.00 3.15", "O 3.30 0.00 -1.03", "O 1.03 0.00 -3.30", "O 1.02 -2.30 -1.02", "O 1.02 2.30 -1.02", "Mg 3.13 0.00 -3.13", "Mg 1.03 -2.11 -3.12"]}, {"method": "HSE06", "charge": -1, "stable_for_fermi_levels_eV": null, "net_spin_μB": 1, "structure": "One Ga lies on a 6-fold site of Mg, with 6 O at 2.12 to 2.49 Å and 1 Ga at 2.67 Å. One Ga lies on a 6-fold site of Mg, with 6 O at 2.12 to 2.49 Å and 1 Ga at 2.67 Å. Those two atoms are 2.67 Å apart. Its largest moments, in μB, are 0.25 on Ga and 0.25 on Ga.", "energy_eV": {"HSE06": -3703.452}, "of_which_Kumagai_Oba_correction_eV": 0.086}, {"method": "HSE06", "charge": -2, "stable_for_fermi_levels_eV": [5.95, 6.54], "net_spin_μB": 0, "structure": "One Ga lies on a 6-fold site of Mg, with 6 O at 2.30 to 2.37 Å, 1 Ga at 2.74 Å and 4 Mg at 2.90 to 2.91 Å. One Ga lies on a 6-fold site of Mg, with 6 O at 2.30 to 2.37 Å, 1 Ga at 2.74 Å and 4 Mg at 2.90 to 2.91 Å. Those two atoms are 2.74 Å apart.", "energy_eV": {"HSE06": -3697.684}, "of_which_Kumagai_Oba_correction_eV": 0.526, "nearest_atoms": ["Ga -0.97 0.00 0.97", "Ga 0.97 0.00 -0.97", "O -1.06 -2.30 1.06", "O 1.06 2.30 -1.06", "O 1.06 -2.30 -1.06", "O -1.06 2.31 1.06", "O 1.36 0.00 1.35", "O -1.36 0.00 -1.35", "O -3.33 0.00 1.04", "O 3.33 0.00 -1.04", "O -1.06 0.00 3.33", "O 1.06 0.00 -3.33", "Mg -1.06 -2.08 -1.06", "Mg 1.06 -2.08 1.06", "Mg 1.06 2.08 1.06", "Mg -1.06 2.08 -1.06"]}, {"method": "HSE06", "charge": -3, "stable_for_fermi_levels_eV": null, "net_spin_μB": 1, "structure": "One Ga lies on a 6-fold site of Mg, with 6 O at 2.32 to 2.51 Å, 1 Ga at 2.60 Å and 4 Mg at 2.85 to 2.87 Å. One Ga lies on a 6-fold site of Mg, with 6 O at 2.32 to 2.51 Å, 1 Ga at 2.60 Å and 4 Mg at 2.85 to 2.87 Å. Those two atoms are 2.60 Å apart. Its largest moments, in μB, are 0.19 on Ga and 0.19 on Ga.", "energy_eV": {"HSE06": -3689.923}, "of_which_Kumagai_Oba_correction_eV": 1.3}], "search": {"charges_tried": [-4, -3, -2, -1, 0, 1, 2], "r2SCAN_relaxations_in_the_small_cell": 278, "r2SCAN_relaxations_in_the_main_cell": 36, "HSE06_relaxations": 7}, "host_crystal": {"lattice": "relaxed in r²SCAN", "primitive_cell_Å": ["2.1022 -2.1022 0.0000", "-2.1022 0.0000 -2.1022", "2.1022 2.1022 0.0000"], "atoms_Å": ["Mg 0.0000 0.0000 0.0000", "O 2.1022 0.0000 0.0000"], "static_permittivity_in_r2SCAN_xx_yy_zz": [9.8, 9.8, 9.8], "supercells": {"small": {"atoms": 78, "nearest_image_Å": 9.9}, "main": {"atoms": 160, "nearest_image_Å": 12.6, "matrix": [[1, 4, 5], [-1, -2, 3], [3, -2, -1]], "k_point": [0.23, -0.23, -0.25]}, "large": {"atoms": 350, "nearest_image_Å": 16}}}, "run_times": ["search of many r²SCAN relaxations, four at a time, in the small cell, 9 runs (78 atoms): 390 to 917 s each on 16 vCPUs (AMD EPYC).", "r²SCAN relaxation, in the main cell, 38 runs: 43 to 282 s each on 8 vCPUs (AMD EPYC).", "HSE06 band edges, in the primitive cell (2 atoms): 10 s on 32 vCPUs (AMD EPYC).", "r²SCAN band edges, in the primitive cell, 2 runs (2 atoms): 6 to 21 s each on 32 vCPUs (AMD EPYC).", "HSE06 relaxation, in the main cell, 8 runs: 5 to 10 s each on one H100.", "r²SCAN relaxation, in the large cell, 4 runs: 6 s each on one H100.", "PBE0 relaxation, in the main cell, 4 runs: 5 to 6 s each on one H100.", "PBE0 band edges, in the primitive cell (2 atoms): 7 s on 32 vCPUs (AMD EPYC)."]}